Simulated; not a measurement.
{"series": "Knocking Ge, kicked with any ligands of its own, off Si₀.₅Ge₀.₅(100)-(2×1), with one H on each dimer atom, along the normal, after a modification (1 in the cell, or 0.8 per nm²)", "what_changes": "the modifier, and with it the site", "about": "These values are gathered from the members' own records, and the series may have further members that aren't given here. A pair of members is compared in the methods that have both. The methods disagree on it if two put it in opposite orders, each by more than any stated margin, and it's otherwise too close to tell if one is within that margin. Signs are counted likewise. A percentage is null where the mean size is within the margin. Agreement between methods doesn't show that they're right.", "quantities": [{"quantity": "the least kick that takes it off, in eV", "methods_and_checks": ["Molecular dynamics in r²SCAN in VASP, on few k-points, with each threshold found to within 3%. Where surfaces are compared, each has one site, chosen for its few bonds to the host, and beside a foreign atom if any is. It needn't be the easiest site. A group's atoms all get the same velocity, and the threshold for a recoil of just one of them could be quite different. A sample was searched again in other functionals. Three thresholds in r²SCAN were checked against electron-beam damage. A threshold's largest part is the energy to free an atom, which was checked by 24 elements' cohesive energies, without zero-point or spin–orbit terms. In r²SCAN those are a mean of 0.36 eV (6%) off, and the differences between elements 0.51 eV (25%), of which 94% have the right sign. The three thresholds meet the marks that were set beforehand, and those differences miss theirs, of 20%. Neither check has a surface of this sort, so it's unchecked."], "members": [{"member": "added HCl: GeH₂ from atom 69, with 2 bonds to Ge and Si", "r²SCAN": 5.28}, {"member": "added HF: GeH₂ from atom 69, with 2 bonds to Ge and Si", "r²SCAN": 5.25}]}, {"quantity": "the frozen removal energy, in eV", "methods_and_checks": ["In VASP, on few k-points. The energy to take the kicked atoms far away with every atom frozen, theirs and the slab's, as single points on the r²SCAN structure. The slab and the free atoms are each neutral, and each the lowest that a few starting spins led to. The other methods start from r²SCAN's electronic states, and only rVV10 has long-range dispersion. Nothing relaxes, so it's more than a desorption energy. It can't be measured."], "members": [{"member": "added HCl: GeH₂ from atom 69, with 2 bonds to Ge and Si", "r²SCAN": 4.35, "r²SCAN+rVV10": 4.55, "PBEsol": 4.35, "RPBE": 3.51, "HSE06": 4.34}, {"member": "added HF: GeH₂ from atom 69, with 2 bonds to Ge and Si", "r²SCAN": 4.33, "r²SCAN+rVV10": 4.52, "PBEsol": 4.35, "RPBE": 3.5, "HSE06": 4.32}], "agreement": {"margin": 0.1, "all methods": {"on_each_member's_sign": {"agree": 2, "disagree": 0}, "on_each_pair's_order": {"agree": 0, "disagree": 0, "too_close_to_tell": 1}}, "r²SCAN+rVV10 against r²SCAN": {"on_each_member's_sign": {"agree": 2, "disagree": 0}, "on_each_pair's_order": {"agree": 0, "disagree": 0, "too_close_to_tell": 1}, "mean_difference": 0.195, "mean_absolute_difference_as_percent_of_the_mean_size": 4.5, "mean_absolute_difference_in_changes_between_members_as_percent_of_their_mean_size": null}, "PBEsol against r²SCAN": {"on_each_member's_sign": {"agree": 2, "disagree": 0}, "on_each_pair's_order": {"agree": 0, "disagree": 0, "too_close_to_tell": 1}, "mean_difference": 0.01, "mean_absolute_difference_as_percent_of_the_mean_size": 0.2, "mean_absolute_difference_in_changes_between_members_as_percent_of_their_mean_size": null}, "RPBE against r²SCAN": {"on_each_member's_sign": {"agree": 2, "disagree": 0}, "on_each_pair's_order": {"agree": 0, "disagree": 0, "too_close_to_tell": 1}, "mean_difference": -0.835, "mean_absolute_difference_as_percent_of_the_mean_size": 19.2, "mean_absolute_difference_in_changes_between_members_as_percent_of_their_mean_size": null}, "HSE06 against r²SCAN": {"on_each_member's_sign": {"agree": 2, "disagree": 0}, "on_each_pair's_order": {"agree": 0, "disagree": 0, "too_close_to_tell": 1}, "mean_difference": -0.01, "mean_absolute_difference_as_percent_of_the_mean_size": 0.2, "mean_absolute_difference_in_changes_between_members_as_percent_of_their_mean_size": null}}}]}